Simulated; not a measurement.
{"formula": "RbKPbF6", "space_group": "P-31c", "property": "band gap", "method": {"name": "HSE06, without phonons or spin–orbit coupling, but for the values that name the coupling", "program": "dft"}, "notes": ["The change that spin–orbit coupling makes to the gap is from HSE06 made self-consistent with it."], "values": {"band_gap_eV": 5.87, "gap_type": "direct", "valence_top_at": "Γ", "conduction_bottom_at": "Γ", "least_direct_gap_eV": 5.87, "band_gap_with_spin_orbit_eV": 5.87, "least_direct_gap_with_spin_orbit_eV": 5.87}, "structure": {"cell": {"a": 6.509, "c": 10.339}, "sites": [["Rb", "2b", 0, 0, 0], ["K", "2c", "1/3", "2/3", 0.25], ["Pb", "2d", "2/3", "1/3", 0.25], ["F", "12i", 0.0651, 0.4017, 0.6393]], "relaxed_in": "r²SCAN", "starting_structure": "a calculated one from the Alexandria database"}, "ground_state": {"method": "r²SCAN", "program": "dft", "energy_above_hull_meV_per_atom": 28, "band_gap_eV": 4.59, "band_gap_with_spin_orbit_eV": 4.6, "magnetic_order": "none"}, "notes_on_the_results": {"on_the_method": {"known_error": "In our tests on ten ionic halides to which it gave 4 to 6 eV, HSE06 was 1.1 to 2.6 eV narrower than the measured band gap."}}, "run_times": {"this_property": ["HSE06 single point with band energies (18 atoms, 18 k-points, bands at 3 k-points): 18 s on 16 vCPUs (AMD EPYC).", "HSE06 single point (18 atoms, 12 k-points): 9 s on 16 vCPUs (AMD EPYC).", "HSE06+SOC single point (18 atoms, 12 k-points): 1.8 min on 16 vCPUs (Intel Xeon).", "Together these used 36 vCPU-minutes."]}}